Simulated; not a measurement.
{"formula": "TiV2C2", "space_group": "R-3m", "property": "plasma frequency and Fermi velocity", "method": {"name": "r²SCAN", "program": "The DFT code and BoltzTraP2 26.3.1", "known_error": "In our tests on 28 metals, its plasma frequencies missed the measured ones by 13% in the median and were mostly too high, most of all in the magnets Fe and FeSn, at 1.7 and 2.6 times the measured."}, "notes": ["BoltzTraP2 interpolated the bands from 3000 irreducible k-points. The sums over the Fermi surface are at 300 K, without spin–orbit coupling. The plasma frequency is Drude's, unscreened. All electrons are taken to have one mean free path λ, which isn't calculated. Correlations that make electrons heavier are left out."], "values": {"plasma_frequency_eV": 3.3, "rms_fermi_velocity_1e5_m_per_s": 3.96, "resistivity_times_mean_free_path_1e-16_ohm_m2": 19.9, "lowest_plasma_frequency_eV": 3.08, "highest_plasma_frequency_eV": 3.4, "resistivity_times_mean_free_path_along_best_axis_1e-16_ohm_m2": 19.3, "resistivity_times_mean_free_path_along_worst_axis_1e-16_ohm_m2": 21.3}, "structure": {"cell": {"a": 2.957, "c": 20.929}, "sites": [["Ti", "3a", 0, 0, 0], ["V", "6c", 0, 0, 0.2199], ["C", "6c", 0, 0, 0.3965]], "relaxed_in": "r²SCAN", "starting_structure": "a calculated one from the Alexandria database"}, "ground_state": {"method": "r²SCAN", "program": "dft", "energy_above_hull_meV_per_atom": 8, "magnetic_order": "none"}, "notes_on_the_results": {"notes": ["The plasma frequency is 3.40 eV in the ab plane and 3.08 along c, with a root mean square of 3.30. On their own k-mesh, these sums have 0.28 states per eV and atom at the Fermi level.", "The resistivity times λ is 19.3 × 10⁻¹⁶ Ω m² in the ab plane and 21.3 along c, with a harmonic mean of 19.9."]}, "run_times": {"this_property": ["r²SCAN single point with band energies, 5 runs (5 atoms, 1,024 k-points): from 6 s (bands at 169 k-points) to 16 s (bands at 320 k-points) on 4 vCPUs (AMD EPYC), summing to 61 s.", "r²SCAN single point with band energies, 3 runs (5 atoms, 1,024 k-points): from 7 s (bands at 1,128 k-points) to 9 s (bands at 1,500 k-points) on 16 vCPUs (AMD EPYC), summing to 23 s.", "BoltzTraP2, band interpolation and Boltzmann transport, 4 runs (5 atoms): from 6 s (4 bands, 169 irreducible k-points) to 51 s (5 bands, 3,000 irreducible k-points) on 4 vCPUs (Intel Xeon), summing to 73 s.", "Together these used 15 vCPU-minutes."]}}